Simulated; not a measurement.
{"formula": "KLiBe2As2", "space_group": "P-3m1", "property": "relaxed structure and formation energy", "method": {"name": "r²SCAN", "program": "dft", "known_error": "On compounds other than oxides and halides in our tests, it missed measured formation enthalpies by 0.06 eV per atom and volumes by 1.6% on average. Its competing phases and elements may have used any of our builds. Put on one zero, their energies agreed within 0.13 meV per atom in nine of ten, but about one magnetic run in fifty ended in another state."}, "notes": ["A learned potential took the relaxation's first steps, and DFT finished it. No distortion of lower symmetry was looked for, except any that an order of spins or orbitals brings, so the crystal may be unstable against one.", "The hull is built from a list of measured and predicted phases of these elements, in the same method. Most of those were relaxed by a learned potential and then loosely by DFT, which in a few left the potential's cell as it was.", "Our list of phases has no other structure of this formula, so none was compared.", "The gap in r²SCAN is typically 20 to 30% too narrow, by our tests."], "structure": {"cell": {"a": 3.821, "c": 8.947}, "sites": [["K", "1a", 0, 0, 0], ["Li", "1b", 0, 0, 0.5], ["Be", "2d", "1/3", "2/3", 0.3023], ["As", "2d", "1/3", "2/3", 0.7094]], "relaxed_in": "r²SCAN", "before_relaxation": {"source": "a calculated one from the Alexandria database", "space_group": "P-3m1", "cell": {"a": 3.844, "c": 8.949}, "sites": [["K", "1a", 0, 0, 0], ["Li", "1b", 0, 0, 0.5], ["Be", "2d", "1/3", "2/3", 0.3071], ["As", "2d", "1/3", "2/3", 0.707]]}}, "values": {"formation_energy_eV_per_atom": -0.545, "energy_above_hull_meV_per_atom": 25, "cohesive_energy_eV_per_atom": 3.17, "band_gap_eV": 1.61, "gap_is_direct": false, "least_direct_gap_eV": 1.97, "density_g_per_cm3": 3.14, "volume_Å3_per_atom": 18.86, "magnetic_order": "none", "dimensions_of_bonding": 3, "is_polar": false, "nearest_neighbours_Å": {"Be–As": 2.21, "Li–Be": 2.83, "K–As": 3.41}, "neighbours": {"K": "6 As at 3.41 Å", "Li": "6 Be at 2.83 Å and 6 As at 2.89 Å [LiAs₆ octahedron, angles 83 to 97°]", "Be": "3 As at 2.21 Å and 3 Li at 2.83 Å [BeAs₃ trigonal plane]", "As": "3 Be at 2.21 Å, 3 Li at 2.89 Å and 3 K at 3.41 Å"}, "shortest_distances_of_other_pairs_Å": {"K–Be": 3.49, "K–K": 3.82, "Li–Li": 3.82, "Be–Be": 3.82}, "lowest_mixture_of_other_formulas": [{"formula": "KBeAs", "space_group": "Pnma", "share_of_atoms": 0.5, "formation_energy_eV_per_atom": -0.559, "structure_is_from": "OQMD"}, {"formula": "LiBeAs", "space_group": "P4/nmm", "share_of_atoms": 0.5, "formation_energy_eV_per_atom": -0.581, "structure_is_from": "the Materials Project"}], "energy_above_that_mixture_meV_per_atom": 25}, "notes_on_the_results": {"notes": ["Through its 6 As, Li shares edges with 6 Li and 6 Be, and corners with 6 Be. Through its 3 As, Be shares edges with 3 Li, and corners with 3 Li and 6 Be (Be–As–Be 120°). That count leaves out K.", "The formation energy is relative to bcc K, bcc Li, hcp Be and black As (not its usual form).", "No moments survive from a start with parallel spins.", "The band gap is indirect, from Γ to a point near k = (0.45, 0, 0.2). The least direct gap lies at Γ. Here k is in the reciprocal axes of the conventional cell."]}, "run_times": {"relaxation_and_ground_state": ["The learned potential PET-MAD, first guess at the structure, which DFT may not use (6 atoms): 13 s on 4 vCPUs (AMD EPYC).", "r²SCAN single point, 2 runs (6 atoms): 3 s (72 k-points, spin-polarised) and 4 s (450 k-points) on 4 vCPUs (AMD EPYC).", "r²SCAN relaxation (6 atoms, 72 k-points, 6 steps): 5 s on 4 vCPUs (AMD EPYC).", "r²SCAN single point with band energies, 2 runs (6 atoms, 72 k-points): 3 s (bands at 28 k-points) and 9 s (bands at 100 k-points) on 4 vCPUs.", "Together these used 2.5 vCPU-minutes."]}}